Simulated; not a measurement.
{"formula": "MnInGaF6", "space_group": "P312", "property": "piezoelectric response", "method": {"name": "r²SCAN+U (U = 1.7 eV on Mn), from the Berry phases and stresses of strained cells, the Born charges and the vibrations at Γ, at 0 K, with those charges from Berry phases, and with the electronic permittivity in HSE06, in its magnetic order", "program": "dft", "known_error": "In our tests of r²SCAN on three crystals like wurtzite, d₃₃ was 2 to 20% from the measured one, and a soft crystal's coefficients, or those whose electrons' and atoms' parts largely cancel, can be much further off; none of those tests was on a magnet."}, "notes": ["Perturbation theory here doesn't take r²SCAN with spin, so the electronic permittivity, on which k² and g rest in part, is HSE06's. In our tests HSE06's electronic permittivity was 5% below the measured one in MnO, and 7 to 25% below PBEsol+U's in four oxides.", "The coefficients are the independent ones of one domain, in Voigt's notation, with x along a and y in the plane of a and b. e is for a held strain, and d for a free crystal. Both change sign in the inverted crystal.", "The remaining notes are on the crystal's structure and ground state.", "In our tests on five chlorides and bromides, the gap in r²SCAN with a U was up to 1.5 eV too narrow. We have tested no fluoride, whose gap may be several eV too narrow.", "r²SCAN+U can choose the wrong magnetic order, or give one to a crystal that really has none."], "caution": "The crystal's structure or ground state is in some doubt; see the notes after the results.", "values": {"largest_longitudinal_e_C_per_m2": 0.32, "largest_longitudinal_d_pC_per_N": 14.5, "largest_shear_d_pC_per_N": 30.1, "size_of_hydrostatic_d_pC_per_N": 0.0, "largest_longitudinal_g_mV_m_per_N": 150, "largest_thickness_coupling_k2_percent": 1.6, "largest_shear_thickness_coupling_k2_percent": 9.0, "largest_clamped_film_e31f_C_per_m2": 0.54, "largest_harvesting_figure_GPa": 3.3, "e_C_per_m2": {"e14": 0.0, "e22": -0.33}, "d_pC_per_N": {"d14": 11.3, "d22": -14.5}, "elastic_constants_GPa": {"C11": 75.8, "C12": 50.4, "C13": 25.3, "C33": 34.8, "C44": 9.8, "C15": 3.9}}, "structure": {"cell": {"a": 5.434, "c": 5.819}, "sites": [["Mn", "1a", 0, 0, 0], ["In", "1d", "1/3", "2/3", 0.5], ["Ga", "1e", "2/3", "1/3", 0], ["F", "6l", 0.3639, 0.0594, 0.8158]], "relaxed_in": "r²SCAN+U (U = 1.7 eV on Mn)", "starting_structure": "a calculated one from the Alexandria database"}, "ground_state": {"method": "r²SCAN+U", "program": "dft", "energy_above_hull_meV_per_atom": 32, "magnetic_order": "ferromagnetic", "kind_of_order_is_decided_in_this_method": false}, "notes_on_the_results": {"notes": ["The longitudinal e is largest in size along the lattice's [1 −1 0], at −0.32 C/m². Of that, −0.02 comes from the electrons with the atoms held, and −0.30 from the atoms' shifts, to which the vibration at 197 cm⁻¹ (85% F and 14% Mn, by kinetic energy) gives −0.16.", "A plate's most nearly longitudinal thickness vibration has a coupling k² of up to 1.6%, with the plate's normal along the lattice's [1 −1 0]. Along it, the static permittivity with the cell held is 9.8, and the stiffness against stretching is 76 GPa. A shear thickness vibration's k² is up to 9.0%, with the normal along (x, y, z) = (0.99, 0.00, 0.13). Its motion is along (x, y, z) = (0.00, 1.00, 0.00), with an e of 0.32 C/m² in size and a stiffness at zero field of 11.7 GPa. The static permittivity along that normal is 9.9.", "In a film that its substrate holds in the plane, the transverse coefficient e₃₁,f, which is the charge on its faces for a stretch in the plane, is up to 0.54 C/m² in size, with the film's normal along the lattice's [1 −1 0]. With that normal, e₃₁,f is +0.54 C/m² for a stretch along (x, y, z) = (0.50, 0.87, 0.03), against +0.11 for one across that. Of the +0.54, +0.03 comes from the electrons with the atoms held, and +0.51 from the atoms' shifts, to which the vibration at 197 cm⁻¹ (85% F and 14% Mn, by kinetic energy) gives +0.26. The harvesting figure e₃₁,f²/ε is up to 3.3 GPa, with the normal along the lattice's [1 −1 0], where the film's relative permittivity is 10.0.", "In size, the largest longitudinal d is 14.5 pC/N, along the lattice's [1 −1 0]. The largest voltage coefficient g of a plate with electrodes on its faces, which is d over the free crystal's permittivity, both along its normal, is 150 mV m/N, along the lattice's [1 −1 0]. The largest shear coefficient of any cut is 30.1 pC/N in size, with the field along (x, y, z) = (0.98, 0.00, 0.18), and the shear in a plane that contains the field. The crystal isn't polar, so an equal pressure on all sides gives no polarisation.", "For comparison, the crystal was relaxed again and calculated wholly in PBEsol, with a U of 3.9 eV on Mn. Its volume there is 0.5% smaller. Its gap on the k-mesh is then 3.08 eV. That gives a largest longitudinal e of 0.28 C/m² and d of 11.6 pC/N. That relaxation, and any run in PBEsol with phonons or Berry phases, count in this record's times, but not in its values.", "The remaining notes are on the crystal's structure and ground state.", "The magnetic order is undecided, since the lowest states are too close to rank with confidence.", "The gap depends on the order: in r²SCAN+U and on the same k-points, another state, with opposed spins and no net moment, has a gap that is 0.21 eV wider."]}, "run_times": {"this_property": ["r²SCAN+U finite-difference Γ-point phonons with their ground state (9 atoms, 81 k-points, spin-polarised): 56 s on 16 vCPUs (AMD EPYC).", "r²SCAN+U single point with Berry-phase polarisation, 15 runs (9 atoms, spin-polarised): from 16 s to 31 s (both of those: 100 k-points) on 4 vCPUs (AMD EPYC), summing to 6.9 min.", "HSE06 single point (9 atoms, 3×3×3 k-mesh, spin-polarised): 16 s on 16 vCPUs (AMD EPYC).", "HSE06 DFPT permittivity and Born charges with their ground state (9 atoms, 3×3×3 k-mesh, further k-points of its own for the field's response, spin-polarised): 95 s on 16 vCPUs (AMD EPYC).", "PBEsol+U single point (9 atoms, 81 k-points, spin-polarised): 9 s on 4 vCPUs (AMD EPYC).", "PBEsol+U relaxation (9 atoms, 81 k-points, spin-polarised, 7 steps): 21 s on 4 vCPUs (AMD EPYC).", "PBEsol+U relaxation (9 atoms, 7×7×7 k-mesh, spin-polarised, 2 steps): 9 s on 16 vCPUs (AMD EPYC).", "PBEsol+U single point with band energies, 3 runs (9 atoms, 7×7×7 k-mesh, spin-polarised): from 21 s (bands at 22 k-points) to 29 s (bands at 69 k-points) on 4 vCPUs (AMD EPYC), summing to 73 s.", "PBEsol+U DFPT Γ-point phonons, permittivity and Born charges with their ground state (9 atoms, 81 k-points, further k-points of its own for the field's response, spin-polarised): 46 s on 16 vCPUs (Intel Xeon).", "PBEsol+U single point with Berry-phase polarisation, 5 runs (9 atoms, 5×5×5 k-mesh, spin-polarised): 9 to 18 s each on 4 vCPUs (AMD EPYC), summing to 75 s.", "Together these used 99 vCPU-minutes."]}}